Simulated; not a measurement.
{"formula": "Ba2DySbO6", "space_group": "Fm-3m", "property": "point defect", "of": {"defect": "Er on Dy's site"}, "method": {"name": "HSE06 supercell at one k-point, with the atoms held where r²SCAN left them after a search in PBEsol, and corrected for its size, with the 4f electrons of Er held in the core, as many as Er³⁺ has", "program": "VASP 6.6.1, with our DFT code for the band gap and the permittivities, and pydefect 0.10.1 for the correction", "known_error": "This sort of defect wasn't checked systematically, but donors' levels deeper than 0.1 eV were 0.3 eV from measured ones on average, and anion vacancies' 0.5 eV; any level at which the 4f shell of Er gains or loses an electron is missing, and so is any charge that needs one."}, "notes": ["An electron that might trap itself beside it wasn't sought.", "The remaining notes are on the crystal's structure and ground state.", "Dy is calculated as trivalent, with its 4f electrons held in the core, so their moment and levels are left out. Its PAW file is pslibrary's, regenerated with an added f projector that was set by agreement with VASP.", "The gap in r²SCAN is usually too narrow, but the 4f levels that are left out, above all Pr's and Tb's, can really lie inside a wide gap, and make the real one narrower still.", "The ground state's values with spin–orbit coupling are our DFT code's without it, plus the changes that VASP finds in r²SCAN, since our DFT code can't add it with our PAW files that hold 4f electrons in the core."], "caution": "Some of these results are doubtful; see the notes after them.", "values": {"stable_charges": null, "transition_levels": null}, "structure": {"cell": {"a": 8.434}, "sites": [["Ba", "8c", 0.25, 0.25, 0.25], ["Dy", "4a", 0, 0, 0], ["Sb", "4b", 0.5, 0.5, 0.5], ["O", "24e", 0.2639, 0, 0]], "relaxed_in": "r²SCAN", "starting_structure": "a measured one from the Crystallography Open Database"}, "ground_state": {"method": "r²SCAN", "program": "our DFT code", "energy_above_hull_meV_per_atom": 0, "magnetic_order_without_4f_moments": "none"}, "notes_on_the_results": {"notes": ["Charges from +2 to −2 were calculated, in a supercell of 60 atoms whose images lie 10.3 Å apart. There, at one mean-value k-point, away from Γ, VASP relaxed 17 defect structures with PBEsol, and then, with r²SCAN, the best at each charge that the defect held. A relaxation stops, often at its first step in the second functional, once it is predicted to gain under 4 meV more in the first or 8 meV in the second, and that gain is counted. One that runs out of steps may have up to 50 meV left. The size correction (after Kumagai and Oba) uses a static permittivity of 22.", "VASP then ran HSE06 on five of the defect's structures and on the perfect cell, with the atoms held. Those are the states that were stable in r²SCAN or might become so, and the hybrid hasn't tested any other charge. The valence-band top is the perfect cell's highest level, moved by r²SCAN's step from its k-point to the true top, and the gap of 5.6 eV is HSE06's by our DFT code. These values leave out spin–orbit coupling, which hardly changes the ground state's gap. The 4f electrons of Dy are held in the core, so any band edge, level or trapping that they would bring is left out.", "Its levels in HSE06 aren't settled, since the study in r²SCAN, with self-interaction taken out, traps a hole on it, and the hybrid binds it less than that study does, and by under 0.6 eV if at all, on a structure from that study.", "Counting from the valence-band top, the study from r²SCAN's energies, in the same gap, has (+1/0) at 0.40 eV; (0/−2) at 4.97 eV. That study's energy at a charge of +1 isn't plain r²SCAN's, whose self-interaction tends to spread a carrier. The trapped hole's energy is taken from its orbital, as calculated in the same structure without that carrier. Not all of that study's levels are settled.", "These further numbers aren't settled. By HSE06's own states, at +2, +1, 0, −1 and −2, the metastable (+1/0) lies 0.06 eV above the valence-band top, (+2/0) lies 0.17 eV above the valence-band top and (0/−2) lies 0.73 eV below the conduction-band bottom."]}, "run_times": {"this_property": ["Our DFT code, r²SCAN single point (10 atoms, 4×4×4 k-mesh): 7 s on 4 vCPUs (Intel Xeon Platinum 8488C).", "Our DFT code, HSE06 single point with band energies (10 atoms, 4×4×4 k-mesh, bands at 1 k-point): 17 s on 16 vCPUs (Intel Xeon).", "Our DFT code, r²SCAN single point with band energies (10 atoms, 5×5×5 k-mesh, bands at 4 k-points): 6 s on 4 vCPUs (Intel Xeon).", "Our DFT code, r²SCAN DFPT Γ-point phonons, permittivity and Born charges with their ground state (10 atoms, 4×4×4 k-mesh, 4×4×4 k-mesh for the field's response in a reduced basis, 8×8×8 k-mesh for the sum of the electric susceptibility): 5.1 min on 4 vCPUs (Intel Xeon 6975P-C).", "pydefect, finite-size charge corrections, 24 runs: 2 to 4 s each on 4 vCPUs (AMD EPYC), summing to 62 s.", "Its runs, timed or not, include those on the perfect crystal, and the semilocal search for the defect's structures."]}}